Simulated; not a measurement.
{"formula": "La2YP3", "space_group": "P-3m1", "property": "orbital make-up of the electronic states", "method": {"name": "r²SCAN+rVV10, with Löwdin's projections of the states", "program": "our DFT code", "known_error": "In our tests on 61 crystals, our DFT code and VASP agreed within 0.05 eV on a centre and 1 point on a share nine times in ten, but another choice of orbitals often changes a share by 10 to 60% of itself, and typically moves a centre by 0.1 eV, or by 0.3 for an early metal's d and 0.7 for a metal's p."}, "notes": ["Our DFT code projects the states on free atoms' orbitals, made orthogonal by Löwdin's method, and our own script averages over energy, so counts and shares are approximate.", "A shell's centre is the mean energy of the middle 80% of its filled states, over all its element's atoms, and its marks are the means around their 10% and 90% points. Its count includes its share of the bonds, so a formally empty shell has one too.", "Energies are from the Fermi level, and states are counted down to −12 eV, or −17 for La 5d, Y 4d and P 3p. A shell may have gaps between its marks, so its centre is a mean and needn't be a level. Weight in a distant band can pull a mark far out, and the centre too.", "Densities of states are of both spins, and are converged to about 5%, except beside narrow peaks and in dips. Those at the Fermi level are averaged over about 0.1 eV, so beside a steep edge they take in its tail.", "The rest of the states lies in shells that aren't named, such as most elements' outer s, or in no orbital, as between the atoms. Most metals' empty p shells aren't projected on, so their neighbours' counts and shares take in part of that weight.", "The d shells of La and Y are wide enough to take in part of the neighbours' states, so their weight in the filled states and at the Fermi level can be too high.", "The f shell of La is empty in the free atom, so its count is mixed in from other states, and its weight in the filled states and at the Fermi level depends much on the projection."], "caution": "The crystal's structure or ground state is in some doubt; see the notes after the results.", "structure": {"cell": {"a": 4.188, "c": 10.261}, "sites": [["La", "2d", "1/3", "2/3", 0.3266], ["Y", "1a", 0, 0, 0], ["P", "1b", 0, 0, 0.5], ["P", "2d", "1/3", "2/3", 0.8454]], "relaxed_in": "r²SCAN+rVV10", "starting_structure": "a calculated one from the Open Quantum Materials Database"}, "values": {"filled_shells": {"La 5d": {"electrons_per_atom": 1.9, "centre_eV": null, "lower_mark_eV": null, "upper_mark_eV": -1.0}, "La 4f": {"electrons_per_atom": 0.2, "centre_eV": -1.25, "lower_mark_eV": -4.5, "upper_mark_eV": -0.5}, "Y 4d": {"electrons_per_atom": 1.8, "centre_eV": null, "lower_mark_eV": null, "upper_mark_eV": -1.0}, "P 3p": {"electrons_per_atom": 4.0, "centre_eV": -1.69, "lower_mark_eV": -2.9, "upper_mark_eV": -0.8}}, "states_at_the_fermi_level_per_eV_per_atom": 0.042, "mean_states_per_eV_per_atom_in_ranges_from_the_fermi_level": {"−1.5 to 0 eV": 0.85, "−0.3 to 0 eV": 0.07, "0 to 0.3 eV": 0.038, "0 to 1.5 eV": 0.17}, "shares_at_the_fermi_level_percent": {"P 3p": 56, "La 5d": 23, "Y 4d": 9, "La 4f": 9, "the rest": 2}, "states_at_the_fermi_level_per_eV_per_atom_of_its_element": {"La 5d": 0.029, "La 4f": 0.011, "Y 4d": 0.024, "P 3p": 0.047}}, "ground_state": {"method": "r²SCAN+rVV10", "program": "our DFT code", "energy_above_hull_meV_per_atom": 15, "magnetic_order": "none"}, "notes_on_the_results": {"notes": ["Part of La 5d lies far down, among the s bands, which pull its lower mark down to −8.8 eV, and can pull its centre too, which comes out at −2.46 eV, so neither is given as a value.", "Part of Y 4d lies far down, among the s bands, which pull its lower mark down to −8.7 eV, and can pull its centre too, which comes out at −2.44 eV, so neither is given as a value.", "Within 1.5 eV of the Fermi level the density of states, per eV and atom and averaged over about 0.1 eV, is highest (1.90) at −1.40 eV. It stays above half of that from −1.98 to −0.93 eV, which reaches beyond those 1.5 eV. Within 1.5 eV of the Fermi level it is lowest (0.025) at +0.05 eV.", "The remaining notes are on the crystal's structure and ground state.", "The ground state's bands, in r²SCAN+rVV10, touch or overlap only slightly, and that functional can close a real gap."]}, "run_times": {"this_property": ["Our DFT code, r²SCAN+rVV10 single point with density of states (6 atoms, 400 k-points, 2,268-point k-mesh for the density of states): 11 s on 16 vCPUs (AMD EPYC)."]}}